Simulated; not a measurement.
{"material": "Im-3m Ta(110) on P4/mmm CoPt(100)", "family": "joints between two conductors", "design": {"substrate": "CoPt", "film": "Ta", "fit": 1}, "method": "One abrupt interface between two stoichiometric slabs in vacuum, at 0 K, with the film strained to the substrate. Indices are on the axes of each space group's standard setting. Each crystal was relaxed beforehand in r²SCAN+rVV10 in VASP. The learned potential PET-MAD ranked its faces and endings, and with D3 chose the arrangement, and but for magnetic metals and some other magnets set the film's thinning and inner displacements and each slab's far face, which DFT holds as they are. r²SCAN+rVV10 in our DFT code (PAW, 480 eV, dipole correction) relaxed up to 6 Å on each side of the interface, and the same atoms of each slab alone, for up to three pairs of endings. The values are those of the pair with the highest work of separation less the cost of its two cuts, which is the potential's less what the bare slabs gain in DFT.", "check_against_measurements": {"summary": "The works were compared with published values for 30 pairs. The 6 pairs of solid elements, whose values rest on estimated surface energies, were 0.27 J/m² off (root mean square), but the 24 of a metal on a carbide, nitride or boride, mostly measured as liquid drops and then raised by 28% (the median by which the solid metals' calculated surface energies exceed their liquids' measured surface tensions), were 1.3 J/m² too high on average, and their differences hardly beat predicting none (1.15 against 1.26 J/m²). The work functions of 41 faces, nearly all of elements, were 0.31 eV off, and 0.11 eV too low on average. Works between other compounds, and the distance, are unchecked. About a fifth of the library was added after this comparison: most of its magnets, ordered alloys and semimetals, every crystal of over 24 atoms, and those with Pr, Nd or a noble gas.", "properties": {"work of separation": {"bar": "missed, with an error in a change of 1.18 J/m², against a bar of 0.45 and 1.44 for predicting no change", "least_change_taken_as_resolved": "1.45 J/m²"}, "contact potential": {"bar": "missed, with an error in a change of 0.41 eV, against a bar of 0.30 and 0.82 for predicting no change", "least_change_taken_as_resolved": "0.45 eV"}}}, "warnings": ["Nothing tests how far the two crystals would react in time, or whether this interface could be grown. Other faces, endings or oxygen contents can give very different values."], "substrate": {"formula": "CoPt", "space_group": "P4/mmm", "lattice_lengths_A": [2.672, 2.672, 3.711], "face": "(100)", "cells_in_the_ending": 1, "outer_planes_before_relaxing": "Pt, Co at 1.3 Å, Pt at 2.7 Å", "on_the_relaxed_bare_face": "each element's outermost atom lies at a depth of 0.0 Å for Pt and 1.3 Å for Co", "bare_work_function_eV": 4.72}, "film": {"formula": "Ta", "space_group": "Im-3m", "lattice_lengths_A": [3.294, 3.294, 3.294], "face": "(110)", "cells_in_the_ending": 1, "outer_planes_before_relaxing": "Ta, Ta at 2.3 Å", "note": "The lattice lengths are the unstrained crystal's, and the bare levels the strained film's.", "bare_work_function_eV": 4.99}, "fit": "4 cells of Ta(110) on 3 of CoPt(100), with [1-10] along [011], in 29.7 Å² and 50 atoms; the film is strained by −0.7% and −2.4% in the plane and +1.7% along its normal", "values": {"work_of_separation_J_per_m2": 5.7, "shortest_distance_across_A": 2.61, "contact_potential_eV": 0.27}, "standard_errors": {}, "definitions": {"work_of_separation_J_per_m2": "The energy to part the interface into two relaxed slabs, with the film still strained.", "shortest_distance_across_A": "The shortest distance between an atom of the substrate and one of the film.", "contact_potential_eV": "The film's work function less the substrate's, on the bare faces that join."}, "search": ["the learned potential PET-MAD, with D3's dispersion, relaxed 32 placings of 2 pairs of endings, and has a work of separation of 6.35 J/m² for this one", "CoPt ends, before relaxing and in one cell of its face, in Pt, Co at 1.3 Å, Pt at 2.7 Å", "CoPt's (100) is (110) on the fcc-like axes that are often used for it", "the potential has no spin, and was given Ni in place of Co", "in the search, ferromagnetic CoPt kept its bulk's structure throughout"], "other_endings": ["in the same DFT with CoPt ending in Co, Pt at 1.3 Å, Co at 2.7 Å, which ranks 0.52 J/m² behind: contact potential +0.51 eV and work of separation 4.92 J/m², with a bare work function of 4.48 eV for CoPt and Ta–Co nearest across (its joined cell's furthest atom, of Ta, moved 0.20 Å)"], "bonding": "shortest distance across 2.61 Å (Ta–Pt, the film's atom first); contacts within 1.17 times their covalent radii and 0.7 Å of both atoms' shortest: Ta–Pt 33.6 per nm² at 2.61–2.97 Å, Ta–Co 3.4 per nm² at 3.27 Å", "structure": {"cell_A": [[2.672, 3.711, 0.0], [-5.344, 3.711, 0.0], [0.0, 0.0, 38.4]], "symbols": "Co Pt Co Pt Co Pt Co Pt Co Pt Co Pt Co Pt Co Pt Co Pt Co Pt Co Pt Co Pt Co Pt Co Pt Co Pt Ta Ta Ta Ta Ta Ta Ta Ta Ta Ta Ta Ta Ta Ta Ta Ta Ta Ta Ta Ta", "substrate_atoms": 30, "positions_from_the_learned_potential_A": [[-2.67, 3.71, 7.49], [-1.34, 5.57, 8.82], [-2.67, 3.71, 10.16], [-1.34, 5.57, 11.49], [-2.67, 3.71, 12.83], [-1.34, 5.57, 14.17], [-2.67, 3.71, 15.5], [-1.34, 5.57, 16.84], [-2.67, 3.71, 18.17], [-1.34, 5.57, 19.51], [0.0, 0.0, 7.49], [1.34, 1.86, 8.82], [0.0, 0.0, 10.16], [1.34, 1.86, 11.49], [0.0, 0.0, 12.83], [1.34, 1.86, 14.17], [0.0, 0.0, 15.5], [1.34, 1.86, 16.84], [0.0, 0.0, 18.17], [1.34, 1.86, 19.51], [-0.0, 3.71, 7.49], [-1.34, 1.86, 8.82], [-0.0, 3.71, 10.16], [-1.34, 1.86, 11.49], [-0.0, 3.71, 12.83], [-1.34, 1.86, 14.17], [-0.0, 3.71, 15.5], [-1.34, 1.86, 16.84], [-0.0, 3.71, 18.17], [-1.34, 1.86, 19.51], [0.0, 4.63, 30.91], [-1.34, 5.56, 28.67], [-0.0, 4.63, 26.27], [-1.34, 5.55, 23.88], [-0.01, 4.59, 21.59], [-2.67, 3.7, 30.91], [-4.01, 4.63, 28.67], [-2.67, 3.7, 26.27], [-3.95, 4.6, 23.88], [-2.67, 3.7, 21.3], [-2.67, 6.49, 30.91], [1.34, 3.7, 28.67], [-2.67, 6.48, 26.27], [1.33, 3.7, 23.91], [-2.66, 6.53, 21.59], [0.0, 1.85, 30.91], [-1.34, 2.77, 28.67], [-0.0, 1.84, 26.27], [-1.39, 2.8, 23.88], [-0.0, 1.85, 21.72]], "relaxed_positions_A": [[-2.67, 3.71, 7.49], [-1.34, 5.57, 8.82], [-2.67, 3.71, 10.16], [-1.34, 5.57, 11.49], [-2.67, 3.71, 12.83], [-1.34, 5.57, 14.17], [-2.67, 3.71, 15.5], [-1.34, 5.57, 16.84], [-2.67, 3.71, 18.15], [-1.34, 5.56, 19.52], [0.0, 0.0, 7.49], [1.34, 1.86, 8.82], [0.0, 0.0, 10.16], [1.34, 1.86, 11.49], [0.0, 0.0, 12.83], [1.34, 1.86, 14.17], [-0.01, -0.0, 15.51], [1.33, 1.84, 16.83], [-0.04, -0.02, 18.12], [1.34, 1.78, 19.51], [0.0, 3.71, 7.49], [-1.34, 1.86, 8.82], [0.0, 3.71, 10.16], [-1.34, 1.86, 11.49], [0.0, 3.71, 12.83], [-1.34, 1.86, 14.17], [0.01, 3.72, 15.51], [-1.33, 1.87, 16.83], [0.04, 3.73, 18.12], [-1.34, 1.94, 19.51], [0.0, 4.64, 30.96], [-1.34, 5.56, 28.71], [-0.0, 4.63, 26.32], [-1.34, 5.56, 23.94], [-0.01, 4.58, 21.6], [-2.67, 3.71, 30.96], [-4.01, 4.63, 28.71], [-2.67, 3.7, 26.32], [-3.98, 4.61, 23.96], [-2.67, 3.7, 21.42], [-2.67, 6.49, 30.96], [1.34, 3.71, 28.71], [-2.67, 6.49, 26.32], [1.33, 3.7, 23.96], [-2.66, 6.53, 21.6], [0.0, 1.85, 30.96], [-1.34, 2.78, 28.71], [-0.0, 1.85, 26.32], [-1.37, 2.8, 23.96], [-0.0, 1.85, 21.75]], "largest_force_eV_per_A": 0.058}, "run_times": ["structure search with the learned potential PET-MAD and D3 (50 atoms): 101 s on 16 vCPUs (AMD EPYC).", "r²SCAN+rVV10 relaxation of a slab in our DFT code, 5 runs (20 to 50 atoms): 59 to 664 s each on 16 vCPUs (AMD EPYC).", "r²SCAN+rVV10 single point of a slab in our DFT code, 5 runs (20 to 50 atoms): 25 to 641 s each on 16 vCPUs (AMD EPYC)."]}